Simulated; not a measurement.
{"formula": "BaSrTa2O7", "space_group": "Immm", "property": "surface energy and band edges", "of": {"face": "(1 0 0)", "termination": "BaSrTa2O7, with BaSrTa2O7 at 2.00 Å beneath it as cut"}, "method": {"name": "r²SCAN on a slab, with HSE06 for the band edges that are marked so", "program": "dft", "known_error": "In our tests on ten faces, ionisation energies were on average 0.4 eV off in HSE06 and 0.8 in r²SCAN, and up to 1.1 and 1.7 too low (MgO), and seven faces' affinities 0.3 and 0.4 eV off on average, and up to 0.9 and 1.2; the surface energy is untested."}, "notes": ["The band edges are the crystal's own, and leave out the face's states in the gap.", "The cut breaks 10.1 Sr–O (2.57 to 3.03 Å), 5.0 Ba–O (2.71 Å) and 5.0 Ta–O (2.01 Å) bonds per nm², for the two new faces together.", "The slab is bare and stoichiometric. A learned potential (PET-OMat) chose its cut and starting positions, from which r²SCAN relaxed it, with its middle held. A reconstruction may have been missed.", "The values leave out spin–orbit coupling.", "The remaining notes are on the crystal's structure and ground state.", "The gap in r²SCAN is typically 20 to 30% too narrow, by our tests."], "caution": "Some of these results are doubtful; see the notes after them.", "structure": {"cell": {"a": 3.993, "b": 7.838, "c": 20.294}, "sites": [["Ba", "4i", 0, 0, 0.2378], ["Sr", "2a", 0, 0, 0], ["Sr", "2d", 0.5, 0, 0.5], ["Ta", "8l", 0, 0.2519, 0.3972], ["O", "4h", 0, 0.2129, 0.5], ["O", "4i", 0, 0, 0.3877], ["O", "4j", 0.5, 0, 0.0795], ["O", "8l", 0, 0.2464, 0.0924], ["O", "8l", 0, 0.2964, 0.3072]], "relaxed_in": "r²SCAN", "starting_structure": "a measured one from the Crystallography Open Database", "slab": {"atoms": 198, "thickness_A": 18.0, "surface_cell": {"a": 7.84, "b": 20.29, "gamma": 90.0}}}, "values": {"surface_energy_J_per_m2": 0.99, "ionisation_energy_eV": 5.51, "electron_affinity_eV": 2.76, "ionisation_energy_hse06_eV": 6.24, "electron_affinity_hse06_eV": 2.49, "gap_at_face_eV": 2.05, "filled_surface_states_above_valence_top_eV": 0.43, "empty_surface_states_below_conduction_bottom_eV": 0.27, "tensile_surface_stress_averaged_over_directions_N_per_m": 1.2, "outer_atoms_move_out_from_slab_middle_A": {"Ba": 0.18, "Sr": -0.09, "Ta": -0.12, "O": {"least": -0.27, "greatest": 0.55}}}, "ground_state": {"method": "r²SCAN", "program": "dft", "energy_above_hull_meV_per_atom": 0, "magnetic_order": "none"}, "notes_on_the_results": {"notes": ["The surface stress isn't converged with thickness: a thinner slab gives 1.6 N/m."]}, "run_times": {"this_property": ["The learned potential PET-OMat, first guess at the structure, which DFT may not use (22 atoms): 8 s on 4 vCPUs (Intel Xeon).", "The learned potential PET-OMat, screening and relaxations of candidate slabs, 5 runs: from 8 s (at most 128 atoms) to 6.5 min (at most 128 atoms, 12 faces) on 16 vCPUs (Intel Xeon), summing to 16 min.", "r²SCAN relaxation in a fixed cell, 6 runs (cell with vacuum): from 25 s (44 atoms, 15 k-points, 6 steps) to 2.8 min (198 atoms, 3 k-points, 9 steps) on 16 vCPUs (AMD EPYC), summing to 8.1 min.", "r²SCAN single point, 8 runs (cell with vacuum): from 20 s (44 atoms, 18 k-points) to 86 s (198 atoms, 3 k-points) on 16 vCPUs (AMD EPYC), summing to 6.0 min.", "r²SCAN single point, 4 runs: from 18 s (22 atoms, 54 k-points) to 41 s (44 atoms, 8 k-points, cell with vacuum) on 4 vCPUs (AMD EPYC), summing to 2.1 min.", "r²SCAN single point with band energies, 3 runs (cell with vacuum): from 64 s (66 atoms, 18 k-points, bands at 26 k-points) to 3.7 min (198 atoms, 3 k-points, bands at 10 k-points) on 16 vCPUs (AMD EPYC), summing to 7.2 min.", "r²SCAN single point with band energies (22 atoms, 36 k-points, bands at 1 k-point): 13 s on 4 vCPUs (AMD EPYC).", "HSE06 single point (22 atoms, 36 k-points): 28 s on 16 vCPUs (AMD EPYC).", "HSE06 single point (44 atoms, 8 k-points, cell with vacuum): 17 min on 16 vCPUs (AMD EPYC).", "HSE06 single point, 2 runs (cell with vacuum): 1.7 h (132 atoms, 2 k-points) and 1.8 h (88 atoms, 4 k-points) on 32 vCPUs.", "Together these used 125 vCPU-hours.", "These runs were for 3 cuts of its faces together."]}}